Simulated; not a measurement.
{"material": "amorphous Ba₀.₅Y₀.₅O₁.₀₇N₀.₁₂ on Si", "family": "amorphous insulators on silicon, germanium and other cubic channels", "design": {"channel": "Si", "host": "Y", "guest": "Ba", "share": 0.5, "nitrogen": 0.1}, "what": "one periodic stack of amorphous Ba₀.₅Y₀.₅O₁.₀₇N₀.₁₂ and Si(001), with two interfaces", "formula": "Ba23Y23N7O63Si88", "method": "A stack is periodic, with two abrupt interfaces on Si(001), and has no native oxide, interlayer, hydrogen or fixed charge. The insulator has just enough extra anions to take the electrons of the faces' cut bonds. The insulator was melted and quenched between the faces by the learned potential PET-MAD, with every mass set to 25 u, under restraints that keep the channel whole, its back bonds free of anions, the anions apart and the film unpolarised. Then r²SCAN relaxed it for up to about eight steps at one k-point, with the channel's inner planes held, and lined up the two sides by the potentials at their atoms. The insulator's edges are medians over 6 cells of the glass alone, which PET-MAD quenched and r²SCAN relaxed. They are from PBE0 with 1/ε∞ of exact exchange, in one snapshot of PET-MAD's zero-point and 300 K vibrations. The channel's edges are HSE06's at r²SCAN's lattice, with the valence edge raised as spin–orbit coupling raises r²SCAN's. The code is our DFT code, but for the channel's lattice and spin–orbit shift and the glass's ε∞, which are VASP's.", "check_against_measurements": {"summary": "This method failed its check, against internal photoemission from one group on 12 channels and photoemission from seven groups on silicon. Between channels, a change in the insulator's conduction edge over the channel's valence edge was 0.68 eV off (root mean square), where 0.5 was allowed and predicting no change gives 0.70. A change of insulator was 0.69 eV off for electrons, against 0.64, and 0.87 for holes, against 0.92. Without silica, both were about twice as far off as predicting no change. Against internal photoemission, the conduction edges of insulators other than silica lay 0.5 eV too low on silicon, on average, and 0.5 eV too high on germanium. Barriers for holes were 0.7 eV too high on average, and Al₂O₃'s and HfO₂'s on silicon 0.9 to 2.3 eV too high. Nine of the alloy channels weren't compared, SiGe among them. The channel's gap, which the barrier for electrons subtracts, is unchecked, as are the density, the permittivity and the bonds.", "properties": {}}, "caveats": ["The potential feels no long-range field, and it sets where the ions near the interface end up, and so the interface's dipole. Melting eight pairs again in r²SCAN moved their mean barriers by up to 0.7 eV, and the standard errors leave that out.", "A stack has a gap if r²SCAN gives it over 0.3 eV at its one k-point. The others are averaged in, and the mean is unsound if they are the majority.", "By our own rule, a cell is partly crystallised if its cations' strongest Bragg peak is over half a perfect crystal's. Glassy ones have 0.15 to 0.4 of it, and some lie between.", "The hybrid's gaps of these glasses can miss those of real films by about 2 eV either way. Silica's is 9.9 eV against a measured 8.9 (Afanas'ev and Stesmans, 2000)."], "against_photoemission": "This very pair wasn't compared. In the check's Y₂O₃ on Si, the insulator's conduction edge over the channel's valence edge is 0.13 eV below the median of 2 series of measurements (whose values span 0.4 eV), and the barrier for holes is 0.14 eV below the median of 2 series of measurements (whose values span 0.8 eV). Nitrogen moves the valence edge, and this design may miss by another amount.", "this_stack": {"electron_barrier_ev": 0.733, "hole_barrier_ev": 1.415, "r2scan_gap_at_one_k_point_ev": 1.044}, "mean_of_all_stacks": {"electron_barrier_ev": 1.004, "hole_barrier_ev": 1.142, "percent_with_a_gap": 70.0}, "partly_crystallised": false, "strongest_bragg_peak_of_the_cations": 0.235, "mean_atom_of_the_channel_faces": {"bonds_to_insulator_anions": 2.0, "bonds_to_insulator_cations": 0.0, "bonds_along_the_face": 0.0, "share_with_under_four_bonds": 0.0}, "largest_force_left_ev_angstrom": 0.112, "quench_ps": 13.8, "structure_from_learned_potential": {"lattice_angstrom": [[10.88, 0.0, 0.0], [0.0, 10.88, 0.0], [0.0, 0.0, 34.423]], "sites_fractional": [["Si", 0.0146, 0.0233, 0.394], ["Si", 0.2237, 0.2401, 0.3961], ["Si", 0.9747, 0.4838, 0.4006], ["Si", 0.2681, 0.7684, 0.3973], ["Si", 0.4797, 0.9727, 0.3965], ["Si", 0.7645, 0.2586, 0.3936], ["Si", 0.5107, 0.5319, 0.4039], ["Si", 0.7216, 0.7385, 0.3976], ["Si", 0.1204, 0.3839, 0.3571], ["Si", 0.3752, 0.1278, 0.3593], ["Si", 0.1243, 0.8746, 0.3577], ["Si", 0.3779, 0.6285, 0.3574], ["Si", 0.6164, 0.3807, 0.3599], ["Si", 0.8738, 0.1243, 0.3532], ["Si", 0.618, 0.8713, 0.3548], ["Si", 0.8711, 0.6291, 0.3597], ["Si", 0.0018, 0.2529, 0.3158], ["Si", 0.25, 0.0015, 0.3176], ["Si", 0.9983, 0.749, 0.3181], ["Si", 0.2518, 0.5026, 0.3176], ["Si", 0.4998, 0.2523, 0.3182], ["Si", 0.747, 0.997, 0.3161], ["Si", 0.4971, 0.7478, 0.3151], ["Si", 0.7482, 0.5003, 0.3185], ["Si", 0.125, 0.125, 0.2766], ["Si", 0.375, 0.375, 0.2766], ["Si", 0.125, 0.625, 0.2766], ["Si", 0.375, 0.875, 0.2766], ["Si", 0.625, 0.125, 0.2766], ["Si", 0.875, 0.375, 0.2766], ["Si", 0.625, 0.625, 0.2766], ["Si", 0.875, 0.875, 0.2766], ["Si", 0.0, 0.0, 0.237], ["Si", 0.25, 0.25, 0.237], ["Si", 0.0, 0.5, 0.237], ["Si", 0.25, 0.75, 0.237], ["Si", 0.5, 0.0, 0.237], ["Si", 0.75, 0.25, 0.237], ["Si", 0.5, 0.5, 0.237], ["Si", 0.75, 0.75, 0.237], ["Si", 0.125, 0.375, 0.1975], ["Si", 0.375, 0.125, 0.1975], ["Si", 0.125, 0.875, 0.1975], ["Si", 0.375, 0.625, 0.1975], ["Si", 0.625, 0.375, 0.1975], ["Si", 0.875, 0.125, 0.1975], ["Si", 0.625, 0.875, 0.1975], ["Si", 0.875, 0.625, 0.1975], ["Si", 0.0, 0.25, 0.158], ["Si", 0.25, 0.0, 0.158], ["Si", 0.0, 0.75, 0.158], ["Si", 0.25, 0.5, 0.158], ["Si", 0.5, 0.25, 0.158], ["Si", 0.75, 0.0, 0.158], ["Si", 0.5, 0.75, 0.158], ["Si", 0.75, 0.5, 0.158], ["Si", 0.125, 0.125, 0.1185], ["Si", 0.375, 0.375, 0.1185], ["Si", 0.125, 0.625, 0.1185], ["Si", 0.375, 0.875, 0.1185], ["Si", 0.625, 0.125, 0.1185], ["Si", 0.875, 0.375, 0.1185], ["Si", 0.625, 0.625, 0.1185], ["Si", 0.875, 0.875, 0.1185], ["Si", 0.9989, 0.0006, 0.0777], ["Si", 0.2523, 0.2504, 0.077], ["Si", 0.0009, 0.4988, 0.0781], ["Si", 0.2488, 0.7521, 0.078], ["Si", 0.4992, 0.0033, 0.0773], ["Si", 0.7511, 0.2489, 0.0771], ["Si", 0.5005, 0.4997, 0.0799], ["Si", 0.7501, 0.7503, 0.0805], ["Si", 0.1275, 0.3788, 0.0362], ["Si", 0.3814, 0.1315, 0.0348], ["Si", 0.126, 0.8778, 0.037], ["Si", 0.3809, 0.6285, 0.0406], ["Si", 0.6243, 0.3786, 0.0392], ["Si", 0.8738, 0.1217, 0.0357], ["Si", 0.6319, 0.8775, 0.0408], ["Si", 0.8692, 0.623, 0.0409], ["Si", 0.0275, 0.2228, 0.9978], ["Si", 0.2391, 0.0197, 0.9968], ["Si", 0.9709, 0.767, 0.0026], ["Si", 0.2742, 0.4975, 0.9984], ["Si", 0.4829, 0.2873, 0.9953], ["Si", 0.7574, 0.9781, 0.9944], ["Si", 0.5313, 0.7322, 0.0031], ["Si", 0.7331, 0.5145, 0.9979], ["N", 0.7425, 0.206, 0.4393], ["Y", 0.6973, 0.7087, 0.8197], ["Ba", 0.0113, 0.4808, 0.5452], ["O", 0.5356, 0.2568, 0.8206], ["Y", 0.7589, 0.2351, 0.9455], ["O", 0.5482, 0.2603, 0.9534], ["O", 0.7299, 0.0269, 0.7111], ["Ba", 0.58, 0.3663, 0.6371], ["O", 0.8679, 0.3717, 0.402], ["O", 0.4751, 0.4388, 0.7394], ["Y", 0.6615, 0.0394, 0.8267], ["O", 0.5324, 0.0353, 0.7797], ["O", 0.4833, 0.7851, 0.9624], ["O", 0.6299, 0.7299, 0.6924], ["Y", 0.5843, 0.8834, 0.7384], ["O", 0.9651, 0.6254, 0.6621], ["O", 0.1684, 0.1727, 0.8245], ["N", 0.7872, 0.8918, 0.6046], ["O", 0.2261, 0.5682, 0.9595], ["Ba", 0.0842, 0.9348, 0.8253], ["Ba", 0.4165, 0.9013, 0.4947], ["O", 0.0814, 0.0944, 0.635], ["N", 0.4387, 0.4842, 0.4437], ["N", 0.7929, 0.4534, 0.9577], ["Ba", 0.4296, 0.7445, 0.6483], ["O", 0.8725, 0.9426, 0.5099], ["Ba", 0.1754, 0.2605, 0.8946], ["O", 0.7199, 0.2321, 0.8862], ["O", 0.0111, 0.1606, 0.7332], ["Y", 0.0589, 0.5882, 0.8441], ["O", 0.627, 0.8737, 0.8673], ["Y", 0.6486, 0.572, 0.5277], ["O", 0.2098, 0.531, 0.5152], ["O", 0.3651, 0.7871, 0.8951], ["Ba", 0.4016, 0.4636, 0.8112], ["O", 0.8811, 0.6781, 0.847], ["Ba", 0.8501, 0.8181, 0.9099], ["O", 0.2361, 0.6609, 0.8193], ["O", 0.4431, 0.0721, 0.8729], ["Y", 0.8773, 0.0137, 0.7522], ["O", 0.2418, 0.2816, 0.4422], ["O", 0.7257, 0.4368, 0.6941], ["O", 0.8208, 0.6609, 0.5333], ["Ba", 0.9778, 0.7594, 0.4698], ["O", 0.1371, 0.1268, 0.9846], ["Ba", 0.9355, 0.0754, 0.5732], ["O", 0.6326, 0.0424, 0.5165], ["O", 0.5561, 0.751, 0.5307], ["Y", 0.2303, 0.5076, 0.4555], ["O", 0.7694, 0.8162, 0.4349], ["Y", 0.9948, 0.4902, 0.9516], ["Y", 0.2077, 0.7837, 0.9334], ["Ba", 0.2555, 0.1993, 0.595], ["O", 0.4623, 0.2829, 0.5637], ["O", 0.3687, 0.3789, 0.8828], ["O", 0.3642, 0.5159, 0.6537], ["Y", 0.1126, 0.2864, 0.7693], ["O", 0.9723, 0.9983, 0.4389], ["O", 0.2286, 0.0536, 0.513], ["Ba", 0.2544, 0.7616, 0.7435], ["O", 0.0792, 0.8338, 0.891], ["O", 0.3744, 0.3904, 0.9843], ["Ba", 0.9427, 0.5833, 0.7376], ["O", 0.9849, 0.2522, 0.5074], ["O", 0.2127, 0.7086, 0.4368], ["O", 0.2873, 0.9596, 0.9566], ["O", 0.6266, 0.6214, 0.988], ["O", 0.603, 0.5336, 0.5864], ["Ba", 0.9597, 0.277, 0.6715], ["O", 0.5369, 0.6169, 0.8497], ["Ba", 0.2509, 0.0633, 0.6984], ["Y", 0.7315, 0.8536, 0.5447], ["Y", 0.1485, 0.5503, 0.6548], ["O", 0.5438, 0.0135, 0.4371], ["O", 0.3819, 0.2213, 0.6616], ["O", 0.0238, 0.4447, 0.8007], ["Y", 0.6387, 0.223, 0.5469], ["O", 0.0244, 0.8654, 0.7421], ["Ba", 0.6483, 0.0248, 0.643], ["O", 0.2082, 0.7446, 0.6667], ["Ba", 0.7614, 0.6553, 0.6315], ["O", 0.8705, 0.8721, 0.9879], ["Ba", 0.8056, 0.3686, 0.8298], ["N", 0.0067, 0.5037, 0.4483], ["O", 0.4196, 0.9037, 0.7026], ["Ba", 0.3616, 0.4997, 0.5693], ["N", 0.1329, 0.4241, 0.7094], ["Y", 0.6198, 0.5673, 0.7302], ["O", 0.748, 0.8894, 0.7891], ["O", 0.7405, 0.5524, 0.7798], ["Ba", 0.4985, 0.2601, 0.4563], ["Ba", 0.0068, 0.863, 0.663], ["O", 0.0113, 0.7006, 0.9616], ["O", 0.0443, 0.4659, 0.8933], ["Ba", 0.6161, 0.2363, 0.7466], ["Y", 0.5163, 0.2499, 0.8844], ["O", 0.3041, 0.2284, 0.7539], ["Y", 0.4011, 0.7745, 0.8331], ["N", 0.6993, 0.0214, 0.9517], ["O", 0.9795, 0.2743, 0.9557], ["Y", 0.7537, 0.01, 0.4611], ["O", 0.1422, 0.4262, 0.6023], ["O", 0.5188, 0.7298, 0.776], ["O", 0.7049, 0.3786, 0.5096], ["O", 0.6259, 0.6304, 0.4126], ["Y", 0.1102, 0.1351, 0.4752], ["Y", 0.5054, 0.9318, 0.9172], ["Y", 0.3632, 0.1143, 0.8071], ["O", 0.801, 0.1506, 0.7957], ["O", 0.124, 0.1267, 0.405], ["O", 0.2967, 0.9243, 0.8023], ["Y", 0.3331, 0.3726, 0.7013], ["Ba", 0.4767, 0.5696, 0.9191], ["O", 0.3701, 0.8749, 0.412], ["Y", 0.8576, 0.3491, 0.4696], ["O", 0.7373, 0.2042, 0.6004]]}, "structure_after_r2scan": {"lattice_angstrom": [[10.88, 0.0, 0.0], [0.0, 10.88, 0.0], [0.0, 0.0, 34.423]], "sites_fractional": [["Si", 0.0138, 0.021, 0.3923], ["Si", 0.2228, 0.2371, 0.3954], ["Si", 0.975, 0.4816, 0.4005], ["Si", 0.2684, 0.7667, 0.3962], ["Si", 0.4796, 0.9716, 0.3953], ["Si", 0.7666, 0.2566, 0.393], ["Si", 0.5107, 0.5293, 0.4024], ["Si", 0.7207, 0.7361, 0.3968], ["Si", 0.1208, 0.3834, 0.3571], ["Si", 0.3751, 0.1273, 0.3588], ["Si", 0.1239, 0.8723, 0.357], ["Si", 0.3787, 0.6272, 0.3568], ["Si", 0.6176, 0.3784, 0.3597], ["Si", 0.8733, 0.1235, 0.3524], ["Si", 0.6182, 0.8703, 0.3543], ["Si", 0.8717, 0.6276, 0.3597], ["Si", 0.0021, 0.2525, 0.3155], ["Si", 0.2497, 0.0007, 0.3173], ["Si", 0.9973, 0.7476, 0.3175], ["Si", 0.2518, 0.5021, 0.3172], ["Si", 0.5002, 0.2518, 0.3178], ["Si", 0.7464, 0.9961, 0.3156], ["Si", 0.4968, 0.7476, 0.3146], ["Si", 0.7483, 0.4993, 0.3183], ["Si", 0.125, 0.125, 0.2766], ["Si", 0.375, 0.375, 0.2766], ["Si", 0.125, 0.625, 0.2766], ["Si", 0.375, 0.875, 0.2766], ["Si", 0.625, 0.125, 0.2766], ["Si", 0.875, 0.375, 0.2766], ["Si", 0.625, 0.625, 0.2766], ["Si", 0.875, 0.875, 0.2766], ["Si", 0.0, 0.0, 0.237], ["Si", 0.25, 0.25, 0.237], ["Si", 0.0, 0.5, 0.237], ["Si", 0.25, 0.75, 0.237], ["Si", 0.5, 0.0, 0.237], ["Si", 0.75, 0.25, 0.237], ["Si", 0.5, 0.5, 0.237], ["Si", 0.75, 0.75, 0.237], ["Si", 0.125, 0.375, 0.1975], ["Si", 0.375, 0.125, 0.1975], ["Si", 0.125, 0.875, 0.1975], ["Si", 0.375, 0.625, 0.1975], ["Si", 0.625, 0.375, 0.1975], ["Si", 0.875, 0.125, 0.1975], ["Si", 0.625, 0.875, 0.1975], ["Si", 0.875, 0.625, 0.1975], ["Si", 0.0, 0.25, 0.158], ["Si", 0.25, 0.0, 0.158], ["Si", 0.0, 0.75, 0.158], ["Si", 0.25, 0.5, 0.158], ["Si", 0.5, 0.25, 0.158], ["Si", 0.75, 0.0, 0.158], ["Si", 0.5, 0.75, 0.158], ["Si", 0.75, 0.5, 0.158], ["Si", 0.125, 0.125, 0.1185], ["Si", 0.375, 0.375, 0.1185], ["Si", 0.125, 0.625, 0.1185], ["Si", 0.375, 0.875, 0.1185], ["Si", 0.625, 0.125, 0.1185], ["Si", 0.875, 0.375, 0.1185], ["Si", 0.625, 0.625, 0.1185], ["Si", 0.875, 0.875, 0.1185], ["Si", 0.9987, 1.0, 0.0781], ["Si", 0.254, 0.2482, 0.0768], ["Si", 0.0016, 0.4983, 0.0782], ["Si", 0.2497, 0.7507, 0.0785], ["Si", 0.5004, 0.0018, 0.0771], ["Si", 0.7518, 0.248, 0.0771], ["Si", 0.5017, 0.4982, 0.0802], ["Si", 0.7498, 0.7506, 0.0803], ["Si", 0.1287, 0.3777, 0.0365], ["Si", 0.3803, 0.126, 0.0339], ["Si", 0.1257, 0.876, 0.0383], ["Si", 0.381, 0.626, 0.0413], ["Si", 0.6259, 0.378, 0.0392], ["Si", 0.8724, 0.1187, 0.0356], ["Si", 0.632, 0.8768, 0.0397], ["Si", 0.8701, 0.6226, 0.0411], ["Si", 0.0274, 0.2216, 0.9991], ["Si", 0.233, 0.0142, 0.9966], ["Si", 0.9753, 0.7657, 0.0032], ["Si", 0.2789, 0.493, 0.999], ["Si", 0.4849, 0.2823, 0.9963], ["Si", 0.7613, 0.9721, 0.9929], ["Si", 0.528, 0.7297, 0.0033], ["Si", 0.7334, 0.5166, 0.9982], ["N", 0.7447, 0.2027, 0.4386], ["Y", 0.7049, 0.6912, 0.8192], ["Ba", 0.0149, 0.4727, 0.5442], ["O", 0.5432, 0.2431, 0.8207], ["Y", 0.7621, 0.2369, 0.9486], ["O", 0.5511, 0.2547, 0.9545], ["O", 0.7478, 0.0116, 0.7114], ["Ba", 0.5822, 0.3549, 0.6367], ["O", 0.8681, 0.3703, 0.4018], ["O", 0.4858, 0.4295, 0.7396], ["Y", 0.6709, 0.018, 0.8266], ["O", 0.545, 0.0199, 0.7785], ["O", 0.4715, 0.7789, 0.9629], ["O", 0.6423, 0.7103, 0.6917], ["Y", 0.5995, 0.8672, 0.7378], ["O", 0.9707, 0.6158, 0.6671], ["O", 0.1857, 0.1589, 0.8266], ["N", 0.7942, 0.8836, 0.6046], ["O", 0.2363, 0.5624, 0.9591], ["Ba", 0.1024, 0.9227, 0.8242], ["Ba", 0.4176, 0.8935, 0.4926], ["O", 0.0834, 0.0843, 0.6375], ["N", 0.437, 0.4817, 0.4419], ["N", 0.7934, 0.4572, 0.9576], ["Ba", 0.4412, 0.7251, 0.6482], ["O", 0.8748, 0.9359, 0.5092], ["Ba", 0.1782, 0.2609, 0.8955], ["O", 0.7294, 0.2452, 0.8894], ["O", 0.0203, 0.1487, 0.737], ["Y", 0.0749, 0.5895, 0.8489], ["O", 0.6548, 0.8502, 0.8682], ["Y", 0.6491, 0.5666, 0.5292], ["O", 0.2142, 0.5241, 0.5148], ["O", 0.3803, 0.7754, 0.8936], ["Ba", 0.4093, 0.4469, 0.811], ["O", 0.8858, 0.6532, 0.8465], ["Ba", 0.8669, 0.7965, 0.9081], ["O", 0.2492, 0.647, 0.8164], ["O", 0.4788, 0.0485, 0.87], ["Y", 0.889, 0.9995, 0.7547], ["O", 0.2422, 0.2766, 0.4416], ["O", 0.7309, 0.4003, 0.6948], ["O", 0.8212, 0.6524, 0.5359], ["Ba", 0.9798, 0.7566, 0.468], ["O", 0.1344, 0.1247, 0.9848], ["Ba", 0.9377, 0.0679, 0.5742], ["O", 0.6348, 0.0345, 0.5162], ["O", 0.5593, 0.7462, 0.5305], ["Y", 0.2308, 0.5038, 0.4545], ["O", 0.7687, 0.8125, 0.4345], ["Y", 0.9965, 0.487, 0.9541], ["Y", 0.226, 0.7658, 0.9334], ["Ba", 0.256, 0.1975, 0.6005], ["O", 0.4637, 0.2747, 0.5652], ["O", 0.3802, 0.3628, 0.8834], ["O", 0.3667, 0.5004, 0.655], ["Y", 0.1248, 0.2761, 0.7718], ["O", 0.9703, 0.9935, 0.4371], ["O", 0.2246, 0.0328, 0.5086], ["Ba", 0.2766, 0.7452, 0.7428], ["O", 0.0979, 0.7772, 0.8852], ["O", 0.3779, 0.3858, 0.9847], ["Ba", 0.9681, 0.583, 0.7448], ["O", 0.9832, 0.2453, 0.5067], ["O", 0.2142, 0.706, 0.4358], ["O", 0.2696, 0.9518, 0.9555], ["O", 0.6269, 0.6229, 0.9876], ["O", 0.6028, 0.5308, 0.5881], ["Ba", 0.9577, 0.2698, 0.6768], ["O", 0.5452, 0.5995, 0.8492], ["Ba", 0.2611, 0.0486, 0.7013], ["Y", 0.7349, 0.8475, 0.5442], ["Y", 0.1531, 0.5391, 0.657], ["O", 0.5448, 0.0105, 0.436], ["O", 0.3867, 0.2074, 0.6633], ["O", 0.044, 0.433, 0.805], ["Y", 0.638, 0.2144, 0.5461], ["O", 0.0399, 0.8532, 0.7462], ["Ba", 0.6556, 0.0149, 0.6441], ["O", 0.2164, 0.7333, 0.6664], ["Ba", 0.7768, 0.6485, 0.6295], ["O", 0.8741, 0.867, 0.9863], ["Ba", 0.8259, 0.3659, 0.8327], ["N", 0.0072, 0.5004, 0.4482], ["O", 0.4367, 0.8909, 0.7009], ["Ba", 0.3618, 0.4913, 0.5696], ["N", 0.1417, 0.412, 0.7121], ["Y", 0.6382, 0.5461, 0.7287], ["O", 0.7574, 0.87, 0.7883], ["O", 0.7554, 0.5364, 0.7787], ["Ba", 0.5005, 0.2583, 0.4532], ["Ba", 0.0148, 0.855, 0.6656], ["O", 0.0235, 0.6988, 0.9631], ["O", 0.0511, 0.4621, 0.8963], ["Ba", 0.6311, 0.2246, 0.7482], ["Y", 0.5296, 0.2353, 0.8843], ["O", 0.316, 0.2162, 0.755], ["Y", 0.4094, 0.7569, 0.8319], ["N", 0.7042, 0.0144, 0.9498], ["O", 0.9777, 0.2732, 0.9571], ["Y", 0.7536, 0.0059, 0.4607], ["O", 0.1436, 0.4223, 0.6029], ["O", 0.5297, 0.7164, 0.7753], ["O", 0.7038, 0.3737, 0.5101], ["O", 0.6251, 0.6283, 0.4119], ["Y", 0.1069, 0.1266, 0.4738], ["Y", 0.5304, 0.9131, 0.9155], ["Y", 0.3785, 0.1019, 0.8072], ["O", 0.8128, 0.1301, 0.7993], ["O", 0.1221, 0.1244, 0.4038], ["O", 0.3105, 0.9116, 0.8008], ["Y", 0.3407, 0.3596, 0.7033], ["Ba", 0.4887, 0.5516, 0.9192], ["O", 0.3697, 0.8742, 0.4104], ["Y", 0.8569, 0.3457, 0.4697], ["O", 0.7369, 0.1943, 0.5993]]}, "definitions": "The barrier for holes is the channel's valence edge less the insulator's, and that for electrons is the insulator's conduction edge less the channel's. By our own rule, the glass's valence edge passes over one filled level for every 20 anions, which in oxides usually puts it 0.2 to 0.7 eV under the highest, and with nitrogen can put it further. Its conduction edge passes over up to as many empty levels that are spread over fewer than ten atoms.", "run_times": ["r²SCAN and HSE06 on the channel's crystal in our DFT code (8 atoms): 26 s on 16 vCPUs (Intel Xeon).", "melt, quench and vibrations of the glass with PET-MAD, 6 runs (92 atoms): 1,623 to 1,756 s each on 4 vCPUs (AMD EPYC).", "r²SCAN relaxation of the glass in our DFT code, 6 runs (92 atoms): 208 to 946 s each on 16 vCPUs (AMD EPYC, Intel Xeon).", "levels of the glass in our DFT code, once with HSE06 and twice with dielectric-dependent PBE0, 6 runs (92 atoms): 275 to 505 s each on 16 vCPUs (AMD EPYC, Intel Xeon).", "melt and quench of the insulator on the channel with PET-MAD, 10 runs (204 atoms): 777 to 1,339 s each on 16 vCPUs (AMD EPYC).", "r²SCAN relaxation of the stack in our DFT code, 10 runs (204 atoms): 144 to 577 s each on 16 vCPUs (AMD EPYC, Intel Xeon)."]}